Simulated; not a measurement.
{"formula": "Rb3Cu2Cl7", "space_group": "Ccce", "property": "surface energy and band edges", "of": {"face": "(0 1 0)", "termination": "Cl, with Rb at 0.25 Å beneath it as cut"}, "method": {"name": "r²SCAN+rVV10 on a slab, with HSE06 for the band edges that are marked so", "program": "dft", "known_error": "Magnets with a gap are untested, and on ten faces of other crystals ionisation energies were on average 0.8 eV too low in r²SCAN and 0.4 eV off in HSE06, and up to 1.7 and 1.1 too low."}, "notes": ["The slab was started in the crystal's magnetic order, and no other was tried at the face.", "The moments are sizes, for each element's outermost atoms, however deep those lie. Each is within a sphere whose radius is about 0.4 of its atom's shortest bond, so a change in that bond at the face changes the value by that alone.", "The cut breaks 8.0 Rb–Cl (3.25 Å) bonds per nm², for the two new faces together.", "The slab's atoms weren't shaken in DFT, so any distortion that orders the orbitals at the face may have been missed. In our tests with a U on six faces whose ions have a choice of orbitals, shaking lowered two surface energies, by 12 and 23%.", "The slab is bare and stoichiometric. A learned potential (PET-OMat) chose its cut and starting positions, from which r²SCAN+rVV10 relaxed it, with its middle held. A reconstruction may have been missed.", "The remaining notes are on the crystal's structure and ground state.", "Without a U, the gap in r²SCAN+rVV10 of a compound with moments on an open d shell can be several times too narrow.", "r²SCAN+rVV10 can choose the wrong magnetic order, or give one to a crystal that really has none."], "values": {"surface_energy_J_per_m2": 0.16, "ionisation_energy_eV": 5.02, "electron_affinity_eV": 4.39, "ionisation_energy_hse06_eV": 6.03, "electron_affinity_hse06_eV": 3.61, "gap_at_face_eV": 0.63, "tensile_surface_stress_averaged_over_directions_N_per_m": 0.1, "outer_atoms_move_out_from_slab_middle_A": {"Cl": 0.0}, "moment_within_spheres_of_topmost_atoms_μB": {"Cu": 0.5}, "their_moment_within_spheres_in_the_crystal_μB": {"Cu": 0.5}}, "structure": {"origin_choice": 2, "cell": {"a": 7.052, "b": 24.9, "c": 7.052}, "sites": [["Rb", "4a", 0, 0.25, 0.25], ["Rb", "8f", 0, 0.0703, 0.25], ["Cu", "8f", 0, 0.6543, 0.25], ["Cl", "4b", 0, 0.25, 0.75], ["Cl", "8f", 0, 0.5603, 0.25], ["Cl", "16i", 0.2255, 0.1572, 0.5245]], "relaxed_in": "r²SCAN+rVV10", "starting_structure": "a measured one from the Crystallography Open Database", "slab": {"atoms": 48, "thickness_A": 24.9, "surface_cell": {"a": 7.05, "b": 7.05, "gamma": 90.0}}}, "ground_state": {"method": "r²SCAN+rVV10", "program": "dft", "energy_above_hull_meV_per_atom": 0, "magnetic_order": "antiferromagnetic"}, "run_times": {"this_property": ["The learned potential PET-OMat, first guess at the structure, which DFT may not use (24 atoms): 14 s on 4 vCPUs (AMD EPYC).", "The learned potential PET-OMat, screening and relaxations of candidate slabs, 4 runs: from 75 s (at most 96 atoms, 1 face) to 6.4 min (at most 96 atoms, 12 faces) on 16 vCPUs (AMD EPYC), summing to 16 min.", "r²SCAN+rVV10 relaxation in a fixed cell, 6 runs (spin-polarised, cell with vacuum): from 39 s (24 atoms, 16 k-points, 3 steps) to 2.7 min (72 atoms, 8 k-points, 4 steps) on 16 vCPUs, summing to 9.8 min.", "r²SCAN+rVV10 single point, 12 runs (spin-polarised): from 14 s (24 atoms, 9 k-points, cell with vacuum) to 2.4 min (72 atoms, 12 k-points, cell with vacuum) on 16 vCPUs (AMD EPYC), summing to 13 min.", "r²SCAN+rVV10 single point with band energies, 5 runs (spin-polarised): from 12 s (24 atoms, 15 k-points, bands at 1 k-point) to 6.0 min (72 atoms, 12 k-points, bands at 17 k-points, cell with vacuum) on 16 vCPUs, summing to 13 min.", "HSE06 single point with band energies (24 atoms, 15 k-points, bands at 3 k-points, spin-polarised): 69 s on 16 vCPUs (AMD EPYC).", "HSE06 single point, 3 runs (spin-polarised, cell with vacuum): from 2.4 min (24 atoms, 9 k-points) to 7.1 min (48 atoms, 6 k-points) on 16 vCPUs, summing to 16 min.", "Together these used 18 vCPU-hours.", "These runs were for 3 cuts of its faces together."]}}